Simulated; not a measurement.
{"formula": "CdInBr3", "space_group": "Pnma", "property": "band gap under pressure", "method": {"name": "r²SCAN+rVV10, from cells of slightly less and more volume with the shape and atoms relaxed, at 0 K", "program": "dft", "known_error": "In our tests of r²SCAN on nine mostly stiff crystals without moments, the gap's dE/d ln V was on average 1.0 eV from the measured one and its dE/dP 7 meV per GPa, though a soft crystal's error per GPa can be many times that."}, "notes": ["The remaining notes are on the crystal's structure and ground state.", "The gap of a halide in r²SCAN+rVV10 is typically 25 to 35% too narrow, by our tests."], "caution": "Some of these results are doubtful; see the notes after them.", "structure": {"cell": {"a": 9.42, "b": 4.086, "c": 15.302}, "sites": [["Cd", "4c", 0.167, 0.25, 0.0558], ["In", "4c", 0.4547, 0.25, 0.8236], ["Br", "4c", 0.0237, 0.25, 0.8941], ["Br", "4c", 0.1639, 0.25, 0.4932], ["Br", "4c", 0.2893, 0.25, 0.2148]], "relaxed_in": "r²SCAN+rVV10", "starting_structure": "a calculated one from the Materials Project"}, "values": {"gap_slope_with_pressure_meV_per_GPa": null, "gap_slope_with_log_volume_eV": null, "least_direct_gap_slope_with_log_volume_eV": 3.02, "hydrostatic_bulk_modulus_GPa": 21.2}, "ground_state": {"method": "r²SCAN+rVV10", "program": "dft", "energy_above_hull_meV_per_atom": 0, "band_gap_eV": 2.27, "magnetic_order": "none"}, "notes_on_the_results": {"notes": ["With 2% less and more volume (steps of 0.02 in ln V), and the shape and atoms relaxed, the pressure changes by +0.47 and −0.38 GPa, which is a bulk modulus of 21.2 GPa. Each 1% of volume changes a by 0.54%, b by 0.16% and c by 0.29%.", "The r²SCAN+rVV10 gap changes by −49 meV when squeezed and by +58 meV when stretched. Those make no single slope. The squeezed side alone gives a dE/d ln V of 2.45 eV and the stretched side 2.89, and neither counts as a result.", "The least direct gap changes by −63 meV when squeezed and by +58 meV when stretched, so its dE/d ln V is 3.02 eV and its dE/dP is −142.5 meV per GPa."]}, "run_times": {"this_property": ["r²SCAN+rVV10 relaxation in a fixed cell, 8 runs (20 atoms, 72 k-points): from 13 s (1 step) to 36 s (6 steps) on 16 vCPUs (AMD EPYC), summing to 3.4 min.", "r²SCAN+rVV10 single point with band energies, 3 runs (20 atoms, 16 k-points): from 15 s (bands at 45 k-points) to 15 s (bands at 51 k-points) on 16 vCPUs (AMD EPYC), summing to 45 s.", "Together these used 67 vCPU-minutes."]}}